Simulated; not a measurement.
{"formula": "C8H14INO2Si", "space_group": "P2_1", "property": "Bader charges", "method": {"name": "r²SCAN+rVV10, with Bader's analysis of the density", "program": "our DFT code", "known_error": "In our tests on over 100 crystals, our DFT code's and VASP's mean charges of an element differed by 0.01 e in the median, and by about 0.3 e at most, in perchlorates, where our DFT code's match a calculation with all the electrons."}, "notes": ["Sites are numbered by element in the order of the structure's list, and are given only where an element's atoms differ by 0.05 e or more.", "A Bader charge is not an oxidation state: in a salt it's usually smaller, and in an alloy it also counts how the atoms share the space.", "Our own script averages the atoms' charges, and gives any maximum of the density on a bond between two like atoms of a non-metal or metalloid to those atoms.", "The values leave out spin–orbit coupling.", "The remaining notes are on the crystal's structure and ground state.", "In a crystal of molecules, the gap in r²SCAN+rVV10 was typically 35 to 45% narrower than by G₀W₀ in our tests.", "With spin–orbit coupling a gap in r²SCAN+rVV10 is usually too narrow, so it needn't be nearer the real one than the gap without."], "values": {"mean_charges_e": {"N": -1.3, "H": 0.07, "Si": 2.95, "C": 0.09, "O": -1.28, "I": -0.73}, "charges_of_unlike_sites_e": {"H1": 0.09, "H2": 0.09, "H3": 0.1, "H4": 0.08, "H5": 0.04, "H6": 0.04, "H7": 0.03, "H8": 0.09, "H9": 0.09, "H10": 0.06, "H11": 0.06, "H12": 0.06, "H13": 0.06, "H14": 0.06, "C1": -0.39, "C2": 1.38, "C3": 0.01, "C4": -0.88, "C5": -0.88, "C6": 0.02, "C7": 1.45, "C8": 0.0, "O1": -1.36, "O2": -1.2}, "mean_basin_volumes_Å3": {"N": 10.5, "H": 6.5, "Si": 4.7, "C": 9.7, "O": 17.3, "I": 54.4}}, "structure": {"cell": {"a": 8.27, "b": 7.177, "c": 9.477, "beta": 101.81}, "sites": [["N", "2a", 0.1457, 0.0036, 0.2636], ["H", "2a", 0.0775, 0.1388, 0.0654], ["H", "2a", 0.0819, 0.8927, 0.0563], ["H", "2a", 0.064, 0.0242, 0.5889], ["H", "2a", 0.1569, 0.8189, 0.5429], ["H", "2a", 0.1922, 0.8393, 0.8324], ["H", "2a", 0.21, 0.1672, 0.8601], ["H", "2a", 0.302, 0.2111, 0.537], ["H", "2a", 0.3374, 0.7629, 0.9852], ["H", "2a", 0.3463, 0.2688, 0.0083], ["H", "2a", 0.379, 0.7271, 0.8117], ["H", "2a", 0.3905, 0.2867, 0.8339], ["H", "2a", 0.3837, 0.0306, 0.6575], ["H", "2a", 0.4325, 0.8344, 0.4569], ["H", "2a", 0.4666, 0.5476, 0.551], ["Si", "2a", 0.1734, 0.5037, 0.8579], ["C", "2a", 0.0468, 0.0108, 0.1158], ["C", "2a", 0.0623, 0.9877, 0.369], ["C", "2a", 0.1461, 0.9697, 0.5217], ["C", "2a", 0.2812, 0.7296, 0.8737], ["C", "2a", 0.2914, 0.2859, 0.8944], ["C", "2a", 0.3163, 0.0599, 0.5484], ["C", "2a", 0.3213, 1.0017, 0.2866], ["C", "2a", 0.4117, 0.9844, 0.4397], ["O", "2a", 0.0957, 0.4859, 0.6665], ["O", "2a", 0.3852, 0.0079, 0.1833], ["I", "2a", 0.2003, 0.5106, 0.244]], "relaxed_in": "r²SCAN+rVV10", "starting_structure": "a measured one from the Crystallography Open Database"}, "ground_state": {"method": "r²SCAN+rVV10", "program": "our DFT code", "energy_above_hull_meV_per_atom": 242, "magnetic_order": "none"}, "run_times": {"this_property": ["Our DFT code, r²SCAN+rVV10 single point with Bader charges (54 atoms, 80 k-points): 40 s on 16 vCPUs (AMD EPYC)."]}}